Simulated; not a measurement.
{"formula": "Zr2NbRu3", "space_group": "Cmmm", "property": "plasma frequency and Fermi velocity", "method": {"name": "r²SCAN", "program": "The DFT code and BoltzTraP2 26.3.1", "known_error": "In our tests on 28 metals, its plasma frequencies missed the measured ones by 13% in the median and were mostly too high, most of all in the magnets Fe and FeSn, at 1.7 and 2.6 times the measured."}, "notes": ["BoltzTraP2 interpolated the bands from 860 irreducible k-points. The sums over the Fermi surface are at 300 K, without spin–orbit coupling. The plasma frequency is Drude's, unscreened. All electrons are taken to have one mean free path λ, which isn't calculated. Correlations that make electrons heavier are left out."], "structure": {"cell": {"a": 4.568, "b": 13.665, "c": 3.22}, "sites": [["Zr", "4i", 0, 0.335, 0], ["Nb", "2a", 0, 0, 0], ["Ru", "2c", 0.5, 0, 0.5], ["Ru", "4j", 0, 0.1626, 0.5]], "relaxed_in": "r²SCAN", "starting_structure": "a calculated one from the Alexandria database"}, "values": {"plasma_frequency_eV": 4.63, "rms_fermi_velocity_1e5_m_per_s": 4.8, "resistivity_times_mean_free_path_1e-16_ohm_m2": 12.4, "lowest_plasma_frequency_eV": 3.76, "highest_plasma_frequency_eV": 5.05, "resistivity_times_mean_free_path_along_best_axis_1e-16_ohm_m2": 10.7, "resistivity_times_mean_free_path_along_worst_axis_1e-16_ohm_m2": 17.9}, "ground_state": {"method": "r²SCAN", "program": "dft", "energy_above_hull_meV_per_atom": 38, "magnetic_order": "none"}, "notes_on_the_results": {"notes": ["The plasma frequency is 5.05 eV along c, 4.96 along a and 3.76 along b, with a root mean square of 4.63. On their own k-mesh, these sums have 0.60 states per eV and atom at the Fermi level.", "The resistivity times λ is 10.7 × 10⁻¹⁶ Ω m² along c, 10.8 along a and 17.9 along b, with a harmonic mean of 12.4."]}, "run_times": {"this_property": ["r²SCAN single point with band energies (6 atoms, 432 k-points, bands at 136 k-points): 12 s on 4 vCPUs (AMD EPYC).", "r²SCAN single point with band energies, 4 runs (6 atoms, 432 k-points): from 8 s (bands at 320 k-points) to 10 s (bands at 860 k-points) on 16 vCPUs (AMD EPYC), summing to 36 s.", "BoltzTraP2, band interpolation and Boltzmann transport, 3 runs (6 atoms, 8 bands): from 7 s (136 irreducible k-points) to 12 s (860 irreducible k-points) on 4 vCPUs (AMD EPYC), summing to 28 s.", "Together these used 12 vCPU-minutes."]}}